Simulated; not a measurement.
{"conductor": "Os (hcp)", "boundary": "(11-25)[1-100] symmetric tilt boundary", "disorientation_deg": 65, "series": ["The resistance of grain boundaries in Os (hcp): symmetric tilt about [1-100]", "The resistance of the (11-25)[1-100] symmetric tilt boundary in hcp conductors"], "method": "Landauer transmission at zero bias between two semi-infinite perfect crystals, from plane-wave PAW DFT in our DFT code, in r²SCAN, PBEsol, LAK (the meta-GGA of Lebeda, Aschebrock and Kümmel) and PBEsol+SOC (with spin–orbit coupling), all on one structure. The junction's potential comes from a slab of 131 atoms, with about 15 Å or more of each crystal, k-points that span 38 Å or more, a Gaussian smearing of 0.1 eV and no search for lower electronic states. Each crystal's potential comes from a bulk run of its own. The plane waves fade out smoothly around 540 eV in r²SCAN, 330 eV in PBEsol, 570 eV in LAK and 330 eV in PBEsol+SOC. The conductance per area, G, is averaged over the electrons' energies at 300 K, with the atoms at rest, and is summed over 358 inequivalent k-points in r²SCAN, which the program refined. With G₁ and G₂ the perfect crystals' ballistic conductances, the specific resistance is 1/G − (1/G₁ + 1/G₂)/2, a formula that takes the arriving electrons' directions to be randomised. 1 fΩ m² is 10⁻¹⁵ Ω m². In r²SCAN, PBEsol, LAK and PBEsol+SOC we left out the program's second self-consistent run, at 300 K and on refined k-points.", "structure_found_by": "The clean boundary is flat, ordered and at 0 K. 363 trials on interatomic potentials, ranked by the learned potential PET-MAD, proposed its forms. r²SCAN relaxed the best in a periodic bicrystal, whose boundaries are about 12 Å apart, and this is the lowest that ended soundly, or the simplest that ties with it. It was then set between two perfect crystals at r²SCAN's lattice, which were held at the offset of that bicrystal's grains, and r²SCAN relaxed the 18 Å between them again, in a slab with about 7 Å or more of each.", "tests": "On 15 ordered grain boundaries in 11 conductors, 25 Å of each crystal in the slab changed the resistance by at most 0.5%. Relaxing a region about 10 Å thicker around each of those boundaries changed its resistance by at most 2%. As a second code, SIESTA with TBtrans repeated 200 of our smaller ordered boundaries in PBEsol, on the same structures and by the same formula. Of those, 95 had a guest, and 183 were drawn at random. It gave no result on 2 more. Our DFT code's whole resistance differed from SIESTA's by a median 1.3%, and by at most 20%.", "lab_check": "This method missed its lab check. As a share of what measured polycrystals show for each boundary crossed, which is itself uncertain by up to twofold, the median resistance of clean coincidence boundaries was about 90% in Al, 20% in Cu and 20% in Ni. Against less certain measurements it was about 50% in Au and 80% in Mo. Aluminium's coherent twin resisted 9 times as much as in its one measurement, in each of two programs. Earlier studies by this method missed too, as real boundaries in bulk metals resisted more than the calculated ones.", "doubts": ["Some of these results are doubtful; see the notes after them."], "results": {"r²SCAN": {"specific_resistance_fOhm_m2": 0.883, "conductance_per_fOhm_m2": 0.6421, "perfect_crystal's_ballistic_conductance_per_fOhm_m2": 1.48, "percent_of_channels_reflected": 56.7, "program's_estimate_of_the_k_sum's_error_in_the_conductance_percent": 0.9}, "PBEsol": {"specific_resistance_fOhm_m2": 0.869, "conductance_per_fOhm_m2": 0.6493, "perfect_crystal's_ballistic_conductance_per_fOhm_m2": 1.49, "percent_of_channels_reflected": 56.4, "program's_estimate_of_the_k_sum's_error_in_the_conductance_percent": 1.0}, "LAK": {"specific_resistance_fOhm_m2": 0.934, "conductance_per_fOhm_m2": 0.616, "perfect_crystal's_ballistic_conductance_per_fOhm_m2": 1.45, "percent_of_channels_reflected": 57.6, "program's_estimate_of_the_k_sum's_error_in_the_conductance_percent": 0.8}, "PBEsol+SOC": {"specific_resistance_fOhm_m2": 0.909, "conductance_per_fOhm_m2": 0.6206, "perfect_crystal's_ballistic_conductance_per_fOhm_m2": 1.42, "percent_of_channels_reflected": 56.4, "program's_estimate_of_the_k_sum's_error_in_the_conductance_percent": 0.8}}, "range_across_methods_as_percent_of_their_mean": 7.3, "resistivity_that_one_such_boundary_across_a_line_every_10_nm_would_add_uOhm_cm": {"r²SCAN": 8.83, "PBEsol": 8.69, "LAK": 9.34, "PBEsol+SOC": 9.09}, "copper_calculated_likewise": {"boundary": "Σ5 (210)[001] symmetric tilt boundary", "specific_resistance_fOhm_m2": {"r²SCAN": 0.142, "PBEsol": 0.14, "LAK": 0.146}, "this_boundary's_over_that": {"r²SCAN": 6.2, "PBEsol": 6.2, "LAK": 6.4}}, "the_boundary": {"about": "In r²SCAN, for the clean boundary in the periodic bicrystal. A bond joins atoms within 3.28 Å. An atom is disturbed if its neighbours lie, as a root mean square, over a tenth of the shortest bond from their places in either grain.", "lattice_constants_A": [2.738, 2.738, 4.318], "energy_J_m2": 2.664, "excess_volume_A3_per_A2": 0.36, "repeat's_area_A2": 38.4, "the_boundary's_plane_is": "a mirror", "disturbed_atoms_per_nm2": 28.7, "net_bonds_missing_per_nm2": 15.6, "shortest_distances_A": {"bicrystal": {"Os–Os": 2.35}, "bulk": {"Os–Os": 2.68}}}, "its_electrons": {"method": "r²SCAN", "percent_reflected_at_0.15_eV_below_the_Fermi_level_at_it_and_0.15_eV_above": [57, 57, 57], "least_and_most_Bader_charge_e": {"between_the_crystals": {"Os": [-0.06, 0.04]}, "in_the_lower_crystal": {"Os": 0.0}}}, "structure": {"repeat_in_the_plane_A": [[4.7424, 0.0, 0.0], [2.3712, 8.0929, 0.0]], "lower_crystal": {"fills_the_heights_below_A": 3.287, "vectors_A": [[4.7424, 0.0, 0.0], [2.3712, 8.0929, 0.0], [2.3712, 1.1579, 0.7304]], "atoms_A": [["Os", 2.766, 4.629, 7.851], ["Os", 4.347, 5.78, 6.025]]}, "atoms_between_A": [["Os", 5.14, 5.772, 3.469], ["Os", 1.971, 2.3, 3.835], ["Os", 2.768, 6.923, 4.209], ["Os", 4.347, 3.457, 4.564], ["Os", 2.771, -0.016, 4.94], ["Os", 1.976, 4.62, 5.291], ["Os", 0.393, 1.152, 5.654], ["Os", 4.348, 5.77, 6.036], ["Os", 2.773, 2.302, 6.382], ["Os", 6.728, 6.937, 6.76], ["Os", 5.124, 3.479, 7.104], ["Os", 4.333, 8.071, 7.481], ["Os", 2.766, 4.615, 7.891], ["Os", 4.356, 1.153, 8.224], ["Os", 5.17, 5.774, 8.591], ["Os", 1.918, 2.297, 8.872], ["Os", 2.759, 6.946, 9.359], ["Os", 4.397, 3.49, 9.699], ["Os", 2.784, 0.009, 9.984], ["Os", 1.96, 4.686, 10.481], ["Os", 0.371, 1.204, 10.793], ["Os", 4.379, 5.8, 11.122], ["Os", 2.78, 2.311, 11.246], ["Os", 4.37, 8.028, 12.416], ["Os", 5.15, 3.435, 12.416], ["Os", 2.125, 6.594, 12.416], ["Os", 2.78, 2.311, 13.586], ["Os", 4.379, 5.8, 13.71], ["Os", 0.371, 1.204, 14.039], ["Os", 1.96, 4.686, 14.352], ["Os", 2.784, 0.009, 14.848], ["Os", 4.397, 3.49, 15.133], ["Os", 2.759, 6.946, 15.474], ["Os", 1.918, 2.297, 15.961], ["Os", 5.17, 5.774, 16.241], ["Os", 4.356, 1.153, 16.609], ["Os", 2.766, 4.615, 16.942], ["Os", 4.333, 8.071, 17.352], ["Os", 5.124, 3.479, 17.728], ["Os", 6.728, 6.937, 18.073], ["Os", 2.773, 2.302, 18.451], ["Os", 4.348, 5.77, 18.796], ["Os", 0.393, 1.152, 19.178], ["Os", 1.976, 4.62, 19.542], ["Os", 2.771, -0.016, 19.893], ["Os", 4.347, 3.457, 20.268], ["Os", 2.768, 6.923, 20.624], ["Os", 1.971, 2.3, 20.998], ["Os", 5.14, 5.772, 21.363]], "upper_crystal": {"fills_the_heights_above_A": 21.546, "vectors_A": [[-4.7424, 0.0, 0.0], [-2.3712, -8.0929, 0.0], [-2.3712, -1.1579, 0.7304]], "atoms_A": [["Os", 4.347, 3.464, 20.268], ["Os", 2.766, 2.313, 18.442]]}}, "notes_on_the_results": {"doubts": ["In the transmission's longer slab r²SCAN leaves a force of 0.23 eV/Å on a relaxed atom."]}, "run_times": ["r²SCAN relaxation between two leads, in our DFT code (87 atoms): 227 s on 32 vCPUs (AMD EPYC 9755).", "r²SCAN transmission in our DFT code (131 atoms): 92 s on one H100.", "PBEsol transmission in our DFT code (131 atoms): 79 s on one H100.", "LAK transmission in our DFT code (131 atoms): 94 s on one H100.", "PBEsol+SOC transmission in our DFT code (131 atoms): 385 s on one H100."]}